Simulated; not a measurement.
{"formula": "Sr2Pt2Al", "space_group": "C2/c", "property": "optical response and colour of a metal", "method": {"name": "r²SCAN", "program": "dft", "known_error": "In our tests on 21 metals, its reflectance near 633 nm missed the measured one by 4 percentage points in the median, but by 19 to 28 in copper, TiN and AuAl₂, and in an earlier test by 38 in VN."}, "notes": ["The spectrum is that of independent particles, without local fields or spin–orbit coupling. The free electrons' damping isn't calculated, but taken as 0.1 eV. The transitions between bands are smeared by 0.1 eV, and their lifetimes, which would smooth peaks and dips, are left out.", "A reflectance is a flat surface's at normal incidence, and the colour is that of its mirror reflection in daylight. They and ε are means over polarisations. The film is free-standing and has that mean ε, and the sunlight is AM1.5G. The sphere is far smaller than the wavelength, and a value for a range is a mean over photon energy.", "The lowest plasmon is taken as the first energy at which ε₁ rises through zero with an ε₂ under 2, or under 5 if that zero is sharp. The strongest peak of energy loss can lie far higher. Over 8 eV ε₁ often grazes zero, so the plasmon can be many eV wide, and another zero could have counted. Its energy hasn't been tested against measurement."], "values": {"unscreened_plasma_energy_of_free_electrons_eV": 2.2, "least_unscreened_plasma_energy_over_polarisations_eV": 1.68, "polarisation_of_plasmon_and_onset": "in the direction in which the crystal conducts best", "lowest_plasmon_eV": 10.4, "interband_onset_eV": null, "reflectance_percent": {"450 nm": 50, "550 nm": 58, "633 nm": 58, "650 nm": 58}, "permittivity_at_633_nm": {"ε1": -3.3, "ε2": 15}, "interband_ε2": {"0.5 eV": 56, "0.75 eV": 42, "1 eV": 39, "1.25 eV": 33, "1.5 eV": 21, "2 eV": 15, "3 eV": 6.7, "5 eV": 5.1}, "plasmonic_quality_−ε1/ε2_at_633_nm": 0.22, "colour_CIELAB": {"L*": 81, "a*": -3, "b*": 7, "C*": 8}, "sunlight_absorbed_by_an_opaque_piece_percent": 42, "daylight_through_a_10_nm_film_percent": 31, "width_of_hyperbolic_range_eV": 0.0, "absorption_of_a_small_sphere_in_water_um2_per_um3": {"400 to 700 nm": 26, "700 to 1350 nm": 4.7}, "mean_interband_ε2_from_800_to_2500_nm": 37}, "structure": {"cell": {"a": 10.1, "b": 6.063, "c": 7.911, "beta": 101.29}, "sites": [["Sr", "8f", 0.1498, 0.1281, 0.1471], ["Pt", "8f", 0.1275, 0.3685, 0.5043], ["Al", "4e", 0, 0.598, 0.25]], "relaxed_in": "r²SCAN", "starting_structure": "a calculated one, made by putting other elements into a structure from the Materials Project or the Crystallography Open Database and relaxing it with the learned potential PET-OMat"}, "ground_state": {"method": "r²SCAN", "program": "dft", "energy_above_hull_meV_per_atom": 0, "magnetic_order": "none"}, "notes_on_the_results": {"notes": ["The free electrons' plasma energy is 2.20 eV (2.9 at 16° from c, 1.8 at 27° from a and 1.7 along b). The plasmon is given for light polarised in the direction in which the crystal conducts best. That polarisation's ε₁ first rises through zero at 7.85 eV, but with an ε₂ of 2.1 that is too damped to count as a plasmon. With such a loss a zero counts only if its width is under a fifth of its energy, and this one's width is 3.48 eV. The lowest zero that is sharp, or has little loss, is the plasmon at 10.40 eV.", "Up to 8 eV, the mean ε₂ of the transitions between bands has a local peak of 8.4 at 4.6 eV. For light polarised in the direction in which the crystal conducts best, the ε₂ of the transitions between bands is already over 1 at 0.3 eV, the lowest energy that is looked at, so no onset is given. A clear window, in which it stays under 1 just above the plasmon, is looked for only where the plasmon lies under 5 eV.", "At 633 nm, by axis, ε is −13 + 11i at 12° from c, 1.7 + 15i along b and 1.8 + 20i at 23° from a. Depending on the polarisation, the reflectance runs from 47 to 73%, a contrast of 26 points.", "Between 0.5 and 5 eV, a small sphere of it in water absorbs with its most prominent peak at 4.20 eV, where its cross-section for each volume is 57 μm² per μm³ and ε is −1.6 + 4.4i for the polarisation that absorbs most. By 5 eV that cross-section has risen further, to 95. The sphere's plasmon needs ε₁ near −3.5 and a small ε₂.", "From 0.3 eV, the lowest energy that is looked at, to 2.12 eV, ε₁ is negative for one polarisation and positive for another, and that is the widest of several such stretches. But to count as hyperbolic it has to be larger in size than ε₂ in both, and no such range is 0.05 eV wide. Within that stretch it comes nearest at 1.05 eV, where ε is −27 + 52i at 4° from c and 19 + 35i nearly perpendicular to the bc plane."]}, "run_times": {"this_property": ["r²SCAN single point with independent-particle optics (10 atoms, 288 k-points, 144-point k-mesh for the optics, 167 bands, k·p interpolation between the k-points): 2.0 min on 16 vCPUs (AMD EPYC)."]}}